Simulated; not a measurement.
{"material": "NbB₂ on BeTe(001)", "family": "semiconductors under one contact", "design": {"semiconductor": "BeTe", "face": "(001)", "contact": "NbB2"}, "name": "NbB₂ on BeTe(001)", "semiconductor": "BeTe", "semiconductor_face": "(001)", "contact": "NbB2", "contact_structure": "AlB₂ type", "contact_space_group": "P6/mmm", "spin": "none, so any magnetic order is left out", "terminating_element": null, "segregated_element": null, "method": "Periodic cells of alternating semiconductor and contact, each with two interfaces and its own orientation of the contact, which takes the strain. The learned potential PET-MAD chose each cell's endings and arrangement. Our DFT code then relaxed all but the semiconductor's middle in r²SCAN (PAW, 480 eV). A barrier joins r²SCAN's Fermi level to the bulk's HSE06 band edges through the electrostatic potential in that middle, with spin–orbit coupling in the valence edge. It and the interface energy are means of the cell's two interfaces. The interface energy is against the bulk semiconductor and the strained contact, whose strain energy is the learned potential's, at the chemical potentials given, which are in the middle of any range that is left free, and against the pure element for any added atoms. That with no reservoir has each cell at the potentials that favour it least, of those that the two crystals allow. A relaxation has settled once its forces are under 0.12 eV/Å and the next step promises under 0.03 eV, or once they are under 0.35 eV/Å and two steps have gained under 0.03 eV.", "check_against_measurements": {"summary": "The calculated electron barriers were compared with 84 published values, for cleanly laid metals and a few silicides on 16 semiconductors, and their difference between two semiconductors under one contact was 0.42 eV off (root mean square), or 0.38 eV without two partly finished cases. Diamond, SiC, GaN and ZnO were then set aside, as their barriers had been 0.6 to 1.2 eV off in separate checks of changing the contact, and on the other eleven it was 0.30 eV off, against 0.58 eV for predicting none, with barriers that were 0.16 eV too low on average, and nearly 0.4 eV on ZnS, ZnTe and CdTe. The difference between two contacts on one III–V crystal was worse than predicting none, and so was that between two nitrides or other such compounds on Si or Ge. On Ge, counting a later comparison, six of the seven contacts that were calculated under 0.35 eV measure 0.49 to 0.60. The ordered alloys, InAs, GaSb, AlSb, AlP, BP, BAs, BeTe, CdSe, the polar faces of CdS, compound contacts on any of these but Si and Ge, hole barriers, interface energies and the effect of changing the face are unchecked.", "properties": {"electron barrier": {"bar": "missed, with an error in a change of 0.42 eV, against a bar of 0.40 and 1.50 for predicting no change, once two partly finished cases are counted", "least_change_taken_as_resolved": "0.45 eV"}}, "failed": {"a barrier's change between two contacts on one III–V crystal": "an error in a change of 0.22 eV, against a bar of 0.40 and 0.17 for predicting no change", "a barrier's change between two nitrides or other such compounds on Si or Ge": "an error in a change of 0.36 eV, against a bar of 0.40 and 0.26 for predicting no change"}}, "notes": ["every interface is clean and at 0 K; the search lets the outer 3 to 4 Å of each crystal mix, which for a reactive metal can take up most or all of the contact, as that may be only 11 Å thick", "the search is short and can miss the lowest arrangement, and the barriers have no image lowering or band bending", "the k-mesh is shifted to leave out the zone's centre, so states at a band's very edge aren't sampled; a negative barrier means that the Fermi level lies in the band, and its size is rough", "VASP supplied the band edges' small steps from the k-mesh to the true extrema, and the spin–orbit shift"], "caution": "Some of these results are doubtful; see the notes after them.", "electron_barrier_eV": 1.82, "hole_barrier_eV": 0.59, "hse06_band_gap_eV": 2.41, "interface_energy_J_per_m2": 1.39, "interface_energy_with_no_reservoir_J_per_m2": 2.42, "values_are": "means over the cells", "cells_without_a_result": 0, "barrier_standard_error_eV": 0.18, "barrier_standard_error_is": "from these cells' scatter", "chemical_potentials_against_the_elements_eV": {"Be": -0.47, "Te": -0.47, "Nb": -1.13, "B": -0.57}, "cells": [{"contact_face": "(0001)", "contact_strains_percent": [5.3, 1.4], "area_angstrom2": 80.1, "formula": "B72Be39Nb43Te45", "electron_barrier_eV": 1.95, "hole_barrier_eV": 0.46, "interface_energy_J_per_m2": 1.25, "k_mesh": [6, 2, 1], "largest_force_eV_per_angstrom": 0.115, "relaxation_settled": true, "thickest_mixed_layer_angstrom": 0.0, "contact_atoms": 115, "contact_atoms_over_3.6_angstrom_from_the_semiconductors": 91, "structure_from_the_learned_potential": {"lattice_angstrom": [[4.002, 4.002, 0.0], [-12.007, 8.005, 0.0], [-3.525, -0.738, 39.84]], "species": ["Nb", "Nb", "Nb", "Nb", "Nb", "Nb", "Nb", "Nb", "Nb", "B", "B", "B", "B", "B", "B", "B", "B", "B", "B", "B", "B", "B", "B", "B", "B", "B", "B", "Be", "Nb", "Nb", "Nb", "Nb", "Nb", "Nb", "Nb", "Nb", "Te", "Te", "Te", "Te", "Te", "Be", "Be", "Be", "Be", "Te", "Te", "Te", "Te", "Te", "Be", "Be", "Be", "Be", "Be", "Te", "Te", "Te", "Te", "Te", "Be", "Be", "Be", "Be", "Be", "Te", "Te", "Te", "Te", "Te", "Be", "Be", "Be", "Be", "Be", "Te", "Te", "Te", "Te", "Te", "Be", "Be", "Be", "Be", "Be", "Te", "Te", "Te", "Te", "Te", "Be", "Be", "Be", "Be", "Be", "Te", "Te", "Te", "Te", "Te", "Be", "Be", "Be", "Be", "Be", "Te", "Te", "Te", "Te", "Te", "Be", "Be", "Be", "Be", "Te", "Te", "Te", "Te", "Te", "Nb", "Nb", "Nb", "Nb", "Nb", "Nb", "Nb", "Nb", "B", "B", "B", "B", "B", "B", "B", "B", "B", "B", "B", "B", "B", "B", "B", "B", "B", "B", "Nb", "Nb", "Nb", "Nb", "Nb", "Nb", "Nb", "Nb", "Nb", "B", "B", "B", "B", "B", "B", "B", "B", "B", "B", "B", "B", "B", "B", "B", "B", "B", "B", "Nb", "Nb", "Nb", "Nb", "Nb", "Nb", "Nb", "Nb", "Nb", "B", "B", "B", "B", "B", "B", "B", "B", "B", "B", "B", "B", "B", "B", "B", "B", "B", "B"], "cartesian_positions_angstrom": [[-4.758, 4.922, -16.681], [-3.868, 8.054, -16.66], [-6.974, 7.142, -16.651], [-6.099, 10.26, -16.63], [-1.642, 5.821, -16.631], [-2.546, 2.705, -16.619], [-9.212, 9.368, -16.622], [0.574, 3.59, -16.603], [-0.322, 0.47, -16.602], [-2.12, 7.581, -15.073], [-5.177, 6.691, -15.046], [-3.457, 6.244, -15.039], [-8.292, 5.823, -15.038], [-5.642, 8.474, -15.018], [-6.501, 5.355, -15.017], [-10.543, 8.017, -15.0], [-7.882, 10.669, -14.998], [0.121, 5.392, -14.996], [-8.751, 7.566, -14.993], [-1.22, 4.051, -14.979], [0.999, 1.798, -14.961], [-7.404, 8.902, -14.966], [-3.02, 4.506, -14.969], [-0.771, 2.265, -14.951], [2.339, 3.138, -14.945], [-4.343, 3.187, -14.954], [1.907, 4.929, -14.94], [-5.277, 4.465, -13.569], [-9.199, 9.32, -13.55], [-3.875, 8.035, -13.561], [-6.902, 7.053, -13.531], [-1.707, 5.858, -13.523], [-2.594, 2.718, -13.507], [-6.061, 10.258, -13.503], [-0.258, 0.409, -13.453], [0.518, 3.634, -13.442], [-4.304, 5.875, -11.803], [0.05, 5.643, -11.332], [-8.078, 5.782, -11.29], [-8.018, 10.368, -11.272], [-0.022, 2.033, -11.186], [-6.025, 10.038, -9.821], [-5.878, 5.956, -9.795], [1.968, 2.03, -9.758], [-2.054, 2.046, -9.69], [-1.974, 7.931, -8.604], [-2.052, 4.091, -8.549], [-5.995, 8.008, -8.526], [-9.964, 8.015, -8.45], [1.986, 4.0, -8.4], [-3.9, 8.011, -7.128], [-4.023, 4.009, -7.128], [-0.126, 4.008, -7.073], [-7.956, 7.985, -7.035], [0.002, 0.009, -7.022], [-0.0, 2.008, -5.651], [-8.0, 5.989, -5.666], [-7.991, 9.998, -5.658], [-0.012, 6.012, -5.665], [-4.002, 6.013, -5.68], [-6.004, 10.006, -4.245], [-2.001, 6.004, -4.245], [-6.004, 6.004, -4.245], [2.001, 2.001, -4.245], [-2.001, 2.001, -4.245], [-10.006, 8.005, -2.83], [-2.001, 8.005, -2.83], [-6.004, 8.005, -2.83], [2.001, 4.002, -2.83], [-2.001, 4.002, -2.83], [-4.002, 8.005, -1.415], [0.0, 4.002, -1.415], [-4.002, 4.002, -1.415], [-8.005, 8.005, -1.415], [4.002, 4.002, -1.415], [-8.005, 6.004, 0.0], [0.0, 6.004, 0.0], [-4.002, 6.004, 0.0], [-8.005, 10.006, 0.0], [0.0, 2.001, 0.0], [-2.001, 6.004, 1.415], [2.001, 2.001, 1.415], [-2.001, 2.001, 1.415], [-6.004, 6.004, 1.415], [-6.004, 10.006, 1.415], [-2.001, 8.005, 2.83], [2.001, 4.002, 2.83], [-2.001, 4.002, 2.83], [-6.004, 8.005, 2.83], [-10.006, 8.005, 2.83], [0.0, 4.002, 4.245], [-8.005, 8.005, 4.245], [4.002, 4.002, 4.245], [-4.002, 4.002, 4.245], [-4.002, 8.005, 4.245], [-0.03, 6.011, 5.676], [-8.003, 10.002, 5.645], [0.001, 2.002, 5.649], [-3.994, 5.998, 5.678], [-7.992, 5.999, 5.658], [-5.997, 9.964, 7.027], [2.003, 2.011, 7.03], [-2.014, 2.113, 7.05], [-5.99, 5.905, 7.102], [-2.023, 6.02, 7.198], [-9.987, 7.98, 8.425], [2.007, 4.041, 8.417], [-6.006, 7.982, 8.476], [-2.085, 3.97, 8.574], [-5.98, 4.032, 8.617], [-8.017, 11.959, 9.733], [-0.029, 3.948, 9.702], [-7.994, 7.964, 9.811], [-4.019, 8.222, 9.86], [-7.962, 10.008, 11.172], [0.356, 1.916, 11.259], [-3.916, 6.187, 11.343], [-0.158, 5.796, 11.342], [-8.097, 6.145, 11.516], [-9.651, 9.595, 13.423], [-2.055, 5.948, 13.472], [-6.439, 10.373, 13.458], [0.145, 3.778, 13.471], [-4.247, 8.133, 13.481], [-5.21, 5.096, 13.51], [-0.736, 0.658, 13.518], [-2.964, 2.853, 13.561], [-9.126, 7.736, 14.88], [-7.815, 9.048, 14.889], [-5.661, 6.86, 14.93], [-6.065, 8.614, 14.93], [-10.935, 8.176, 14.933], [-6.979, 5.53, 14.961], [-8.698, 5.981, 14.961], [-8.278, 10.844, 14.956], [1.944, 3.292, 14.967], [0.602, 1.951, 14.979], [-1.158, 2.421, 14.983], [1.487, 5.069, 14.985], [-4.753, 3.298, 14.989], [-1.621, 4.192, 14.994], [-3.405, 4.642, 14.995], [-2.52, 7.735, 15.001], [-0.278, 5.533, 15.014], [-3.869, 6.388, 15.012], [-9.612, 9.516, 16.582], [0.166, 3.739, 16.6], [-6.501, 10.406, 16.597], [-2.064, 5.957, 16.615], [-0.72, 0.625, 16.61], [-4.296, 8.177, 16.616], [-2.953, 2.85, 16.624], [-5.187, 5.079, 16.624], [-7.401, 7.303, 16.628], [-1.165, 2.408, 18.266], [1.947, 3.296, 18.254], [-3.393, 4.631, 18.271], [-0.278, 5.52, 18.271], [-5.616, 6.857, 18.257], [-2.506, 7.742, 18.266], [-7.838, 9.089, 18.24], [-8.733, 5.965, 18.247], [-10.95, 8.191, 18.246], [1.493, 5.066, 18.266], [0.605, 1.955, 18.255], [-4.738, 3.288, 18.269], [-1.621, 4.177, 18.272], [-6.965, 5.509, 18.254], [-3.848, 6.401, 18.268], [-9.188, 7.74, 18.24], [-6.068, 8.632, 18.249], [-8.292, 10.85, 18.248], [-2.95, 2.849, 19.922], [0.163, 3.739, 19.916], [-5.174, 5.072, 19.908], [-2.059, 5.96, 19.914], [-7.401, 7.303, 19.878], [-4.283, 8.187, 19.918], [-9.623, 9.524, 19.898], [-6.508, 10.416, 19.896], [-0.727, 0.627, 19.909], [-1.17, 2.408, 21.571], [1.941, 3.3, 21.562], [-3.388, 4.628, 21.567], [-0.279, 5.52, 21.576], [-5.618, 6.854, 21.538], [-2.49, 7.745, 21.558], [-7.841, 9.087, 21.539], [-8.726, 5.978, 21.538], [-10.954, 8.192, 21.555], [1.488, 5.068, 21.573], [0.598, 1.957, 21.562], [-4.73, 3.286, 21.568], [-1.622, 4.177, 21.574], [-6.952, 5.521, 21.544], [-3.843, 6.394, 21.553], [-9.185, 7.744, 21.541], [-6.074, 8.632, 21.534], [-8.296, 10.853, 21.554]]}, "structure_relaxed_in_r2scan": {"lattice_angstrom": [[4.002, 4.002, 0.0], [-12.007, 8.005, 0.0], [-3.535, -0.728, 39.72]], "species": ["Nb", "Nb", "Nb", "Nb", "Nb", "Nb", "Nb", "Nb", "Nb", "B", "B", "B", "B", "B", "B", "B", "B", "B", "B", "B", "B", "B", "B", "B", "B", "B", "B", "Be", "Nb", "Nb", "Nb", "Nb", "Nb", "Nb", "Nb", "Nb", "Te", "Te", "Te", "Te", "Te", "Be", "Be", "Be", "Be", "Te", "Te", "Te", "Te", "Te", "Be", "Be", "Be", "Be", "Be", "Te", "Te", "Te", "Te", "Te", "Be", "Be", "Be", "Be", "Be", "Te", "Te", "Te", "Te", "Te", "Be", "Be", "Be", "Be", "Be", "Te", "Te", "Te", "Te", "Te", "Be", "Be", "Be", "Be", "Be", "Te", "Te", "Te", "Te", "Te", "Be", "Be", "Be", "Be", "Be", "Te", "Te", "Te", "Te", "Te", "Be", "Be", "Be", "Be", "Be", "Te", "Te", "Te", "Te", "Te", "Be", "Be", "Be", "Be", "Te", "Te", "Te", "Te", "Te", "Nb", "Nb", "Nb", "Nb", "Nb", "Nb", "Nb", "Nb", "B", "B", "B", "B", "B", "B", "B", "B", "B", "B", "B", "B", "B", "B", "B", "B", "B", "B", "Nb", "Nb", "Nb", "Nb", "Nb", "Nb", "Nb", "Nb", "Nb", "B", "B", "B", "B", "B", "B", "B", "B", "B", "B", "B", "B", "B", "B", "B", "B", "B", "B", "Nb", "Nb", "Nb", "Nb", "Nb", "Nb", "Nb", "Nb", "Nb", "B", "B", "B", "B", "B", "B", "B", "B", "B", "B", "B", "B", "B", "B", "B", "B", "B", "B"], "cartesian_positions_angstrom": [[-4.774, 4.915, -16.671], [-3.869, 8.062, -16.658], [-6.967, 7.15, -16.636], [-6.083, 10.234, -16.613], [-1.641, 5.809, -16.643], [-2.532, 2.704, -16.604], [-9.218, 9.363, -16.607], [0.574, 3.604, -16.596], [-0.331, 0.453, -16.584], [-2.111, 7.583, -15.022], [-5.17, 6.688, -15.016], [-3.46, 6.234, -15.022], [-8.27, 5.825, -14.996], [-5.647, 8.462, -14.989], [-6.488, 5.35, -14.959], [-10.544, 8.013, -14.946], [-7.881, 10.66, -14.957], [0.117, 5.398, -14.965], [-8.76, 7.555, -14.953], [-1.221, 4.041, -14.957], [1.004, 1.791, -14.928], [-7.404, 8.903, -14.936], [-3.022, 4.502, -14.95], [-0.779, 2.256, -14.921], [2.334, 3.137, -14.886], [-4.347, 3.183, -14.915], [1.898, 4.92, -14.877], [-5.343, 4.364, -13.326], [-9.192, 9.323, -13.551], [-3.865, 8.005, -13.531], [-6.893, 7.067, -13.518], [-1.756, 5.843, -13.509], [-2.602, 2.727, -13.489], [-6.055, 10.22, -13.494], [-0.268, 0.434, -13.444], [0.493, 3.609, -13.458], [-4.268, 5.854, -11.759], [0.041, 5.633, -11.339], [-8.039, 5.799, -11.281], [-8.032, 10.399, -11.279], [-0.016, 2.047, -11.157], [-6.015, 10.047, -9.881], [-5.934, 5.963, -9.786], [1.986, 2.029, -9.769], [-2.033, 2.044, -9.718], [-1.977, 7.937, -8.583], [-2.06, 4.07, -8.523], [-5.994, 8.027, -8.532], [-9.96, 8.011, -8.464], [1.978, 4.006, -8.404], [-3.908, 8.018, -7.119], [-4.03, 4.01, -7.107], [-0.121, 4.003, -7.064], [-7.959, 7.993, -7.045], [0.008, 0.008, -7.034], [0.002, 2.003, -5.648], [-8.0, 5.996, -5.666], [-7.993, 10.002, -5.659], [-0.017, 6.01, -5.66], [-4.004, 6.017, -5.676], [-6.004, 10.006, -4.245], [-2.001, 6.004, -4.245], [-6.004, 6.004, -4.245], [2.001, 2.001, -4.245], [-2.001, 2.001, -4.245], [-10.006, 8.005, -2.83], [-2.001, 8.005, -2.83], [-6.004, 8.005, -2.83], [2.001, 4.002, -2.83], [-2.001, 4.002, -2.83], [-4.002, 8.005, -1.415], [0.0, 4.002, -1.415], [-4.002, 4.002, -1.415], [-8.005, 8.005, -1.415], [4.002, 4.002, -1.415], [-8.005, 6.004, 0.0], [0.0, 6.004, 0.0], [-4.002, 6.004, 0.0], [-8.005, 10.006, 0.0], [0.0, 2.001, 0.0], [-2.001, 6.004, 1.415], [2.001, 2.001, 1.415], [-2.001, 2.001, 1.415], [-6.004, 6.004, 1.415], [-6.004, 10.006, 1.415], [-2.001, 8.005, 2.83], [2.001, 4.002, 2.83], [-2.001, 4.002, 2.83], [-6.004, 8.005, 2.83], [-10.006, 8.005, 2.83], [0.0, 4.002, 4.245], [-8.005, 8.005, 4.245], [4.002, 4.002, 4.245], [-4.002, 4.002, 4.245], [-4.002, 8.005, 4.245], [-0.02, 6.012, 5.678], [-8.0, 10.003, 5.65], [0.006, 1.998, 5.654], [-3.984, 5.99, 5.677], [-7.99, 5.999, 5.655], [-5.992, 9.966, 7.03], [2.009, 2.005, 7.045], [-2.003, 2.092, 7.057], [-5.983, 5.909, 7.086], [-2.007, 6.004, 7.184], [-9.971, 7.971, 8.45], [2.02, 4.035, 8.447], [-5.992, 7.974, 8.468], [-2.05, 3.961, 8.573], [-5.969, 4.023, 8.589], [-7.998, 11.941, 9.772], [-0.003, 3.936, 9.756], [-7.963, 7.968, 9.831], [-4.0, 8.228, 9.825], [-7.946, 9.981, 11.177], [0.366, 1.896, 11.293], [-3.943, 6.231, 11.365], [-0.172, 5.792, 11.367], [-8.008, 6.095, 11.488], [-9.629, 9.585, 13.45], [-2.086, 5.978, 13.496], [-6.43, 10.356, 13.492], [0.162, 3.79, 13.501], [-4.302, 8.187, 13.539], [-5.252, 5.153, 13.504], [-0.741, 0.67, 13.548], [-2.975, 2.837, 13.575], [-9.136, 7.752, 14.873], [-7.824, 9.049, 14.882], [-5.685, 6.872, 14.932], [-6.094, 8.615, 14.93], [-10.934, 8.18, 14.92], [-6.998, 5.558, 14.971], [-8.705, 6.01, 14.978], [-8.287, 10.853, 14.962], [1.948, 3.302, 14.956], [0.595, 1.953, 14.972], [-1.157, 2.437, 14.976], [1.478, 5.078, 14.983], [-4.765, 3.314, 14.954], [-1.635, 4.199, 14.964], [-3.418, 4.657, 14.962], [-2.535, 7.762, 14.982], [-0.288, 5.55, 15.01], [-3.9, 6.389, 15.013], [-9.642, 9.53, 16.602], [0.151, 3.753, 16.612], [-6.512, 10.428, 16.635], [-2.087, 5.983, 16.632], [-0.733, 0.623, 16.639], [-4.298, 8.178, 16.644], [-2.959, 2.866, 16.637], [-5.195, 5.08, 16.636], [-7.395, 7.327, 16.648], [-1.166, 2.426, 18.238], [1.942, 3.314, 18.221], [-3.39, 4.65, 18.239], [-0.278, 5.539, 18.245], [-5.612, 6.874, 18.23], [-2.51, 7.76, 18.24], [-7.838, 9.11, 18.206], [-8.738, 5.978, 18.23], [-10.96, 8.206, 18.226], [1.473, 5.069, 18.244], [0.582, 1.958, 18.227], [-4.754, 3.285, 18.236], [-1.637, 4.18, 18.244], [-6.98, 5.508, 18.225], [-3.863, 6.406, 18.249], [-9.209, 7.741, 18.213], [-6.076, 8.643, 18.233], [-8.315, 10.853, 18.227], [-2.954, 2.859, 19.863], [0.15, 3.742, 19.881], [-5.182, 5.066, 19.858], [-2.064, 5.961, 19.888], [-7.406, 7.314, 19.825], [-4.297, 8.187, 19.889], [-9.641, 9.532, 19.84], [-6.528, 10.435, 19.849], [-0.749, 0.632, 19.877], [-1.17, 2.42, 21.507], [1.94, 3.318, 21.498], [-3.393, 4.642, 21.498], [-0.277, 5.538, 21.518], [-5.626, 6.866, 21.47], [-2.494, 7.76, 21.497], [-7.846, 9.102, 21.471], [-8.727, 5.993, 21.477], [-10.957, 8.209, 21.498], [1.472, 5.064, 21.511], [0.583, 1.951, 21.498], [-4.742, 3.288, 21.504], [-1.642, 4.174, 21.514], [-6.967, 5.525, 21.475], [-3.861, 6.391, 21.504], [-9.201, 7.743, 21.474], [-6.092, 8.632, 21.476], [-8.316, 10.849, 21.494]]}}, {"contact_face": "(10-10)", "contact_strains_percent": [2.0, -4.8], "area_angstrom2": 80.1, "formula": "B80Be38Nb48Te47", "electron_barrier_eV": 2.04, "hole_barrier_eV": 0.37, "interface_energy_J_per_m2": 1.24, "rough_electron_barriers_at_the_semiconductors_upper_and_lower_faces_from_the_field_in_its_middle_eV": [2.1, 1.99], "k_mesh": [4, 4, 1], "largest_force_eV_per_angstrom": 0.179, "relaxation_settled": true, "thickest_mixed_layer_angstrom": 0.0, "contact_atoms": 128, "contact_atoms_over_3.6_angstrom_from_the_semiconductors": 102, "structure_from_the_learned_potential": {"lattice_angstrom": [[4.002, 8.005, 0.0], [-8.005, 4.002, 0.0], [1.172, 2.802, 41.014]], "species": ["Nb", "Nb", "Nb", "Nb", "Nb", "Nb", "Nb", "Nb", "B", "B", "B", "B", "B", "B", "B", "B", "B", "B", "B", "B", "B", "B", "B", "B", "Nb", "Nb", "Nb", "Nb", "Nb", "Nb", "Nb", "Nb", "Te", "Te", "Te", "Te", "Te", "Te", "Be", "Be", "Be", "Be", "Te", "Te", "Te", "Te", "Te", "Be", "Be", "Be", "Be", "Be", "Te", "Te", "Te", "Te", "Te", "Be", "Be", "Be", "Be", "Be", "Te", "Te", "Te", "Te", "Te", "Be", "Be", "Be", "Be", "Be", "Te", "Te", "Te", "Te", "Te", "Be", "Be", "Be", "Be", "Be", "Te", "Te", "Te", "Te", "Te", "Be", "Be", "Be", "Be", "Be", "Te", "Te", "Te", "Te", "Te", "Be", "Be", "Be", "Be", "Be", "Te", "Te", "Te", "Te", "Te", "Be", "Be", "Be", "Be", "Te", "Te", "Te", "Te", "Te", "Te", "Nb", "Nb", "Nb", "Nb", "Nb", "Nb", "Nb", "Nb", "B", "B", "B", "B", "B", "B", "B", "B", "B", "B", "B", "B", "B", "B", "B", "B", "Nb", "Nb", "Nb", "Nb", "Nb", "Nb", "Nb", "Nb", "B", "B", "B", "B", "B", "B", "B", "B", "B", "B", "B", "B", "B", "B", "B", "B", "Nb", "Nb", "Nb", "Nb", "Nb", "Nb", "Nb", "Nb", "B", "B", "B", "B", "B", "B", "B", "B", "B", "B", "B", "B", "B", "B", "B", "B", "Nb", "Nb", "Nb", "Nb", "Nb", "Nb", "Nb", "Nb", "B", "B", "B", "B", "B", "B", "B", "B", "B", "B", "B", "B", "B", "B", "B", "B"], "cartesian_positions_angstrom": [[-0.64, 5.996, -16.463], [-3.648, 4.984, -16.447], [0.363, 2.991, -16.444], [-2.643, 1.993, -16.444], [-1.657, 8.996, -16.437], [-4.649, 7.996, -16.428], [2.371, 6.999, -16.42], [-6.652, 3.982, -16.41], [0.352, 7.995, -15.57], [-2.649, 6.98, -15.545], [-5.64, 5.98, -15.532], [1.354, 4.991, -15.532], [-4.646, 2.983, -15.532], [-1.647, 4.012, -15.537], [-0.639, 0.997, -15.52], [-3.649, 9.986, -15.466], [-1.163, 7.492, -14.703], [-4.142, 6.485, -14.676], [-0.163, 4.49, -14.646], [-3.117, 3.499, -14.613], [-7.116, 5.488, -14.602], [-5.159, 9.509, -14.579], [1.865, 8.5, -14.58], [-2.155, 10.496, -14.569], [0.8, 6.49, -13.842], [-0.146, 9.479, -13.841], [-1.118, 2.495, -13.841], [-6.149, 7.506, -13.791], [-2.149, 5.528, -13.788], [-5.068, 4.47, -13.781], [-3.185, 8.444, -13.704], [-4.137, 11.545, -13.701], [-1.037, 7.599, -11.972], [-4.434, 6.365, -11.788], [0.684, 4.871, -11.575], [-0.202, 1.498, -11.389], [-4.078, 2.763, -11.359], [-3.804, 9.99, -11.327], [-6.098, 5.999, -9.864], [2.177, 5.858, -9.894], [-2.062, 2.05, -9.836], [-1.92, 10.13, -9.77], [1.913, 7.934, -8.58], [-1.959, 4.067, -8.559], [-2.005, 8.039, -8.538], [-5.966, 7.949, -8.419], [-5.994, 4.09, -8.416], [3.936, 8.023, -7.09], [-0.076, 7.994, -7.096], [-3.892, 4.004, -7.079], [-0.062, 3.992, -7.082], [-3.908, 8.011, -7.066], [0.009, 9.998, -5.665], [-3.976, 6.006, -5.65], [-4.014, 10.022, -5.664], [-0.015, 2.001, -5.655], [-0.006, 5.996, -5.66], [2.001, 6.004, -4.245], [-2.001, 2.001, -4.245], [-2.001, 6.004, -4.245], [-2.001, 10.006, -4.245], [-6.004, 6.004, -4.245], [2.001, 8.005, -2.83], [-2.001, 4.002, -2.83], [-2.001, 8.005, -2.83], [-6.004, 4.002, -2.83], [-6.004, 8.005, -2.83], [-4.002, 8.005, -1.415], [0.0, 0.0, -1.415], [0.0, 4.002, -1.415], [0.0, 8.005, -1.415], [-4.002, 4.002, -1.415], [-4.002, 10.006, 0.0], [0.0, 2.001, 0.0], [0.0, 6.004, 0.0], [0.0, 10.006, 0.0], [-4.002, 6.004, 0.0], [-2.001, 6.004, 1.415], [-2.001, 10.006, 1.415], [-6.004, 6.004, 1.415], [2.001, 6.004, 1.415], [-2.001, 2.001, 1.415], [-2.001, 8.005, 2.83], [-6.004, 4.002, 2.83], [-6.004, 8.005, 2.83], [2.001, 8.005, 2.83], [-2.001, 4.002, 2.83], [0.0, 4.002, 4.245], [0.0, 8.005, 4.245], [-4.002, 4.002, 4.245], [-4.002, 8.005, 4.245], [4.002, 8.005, 4.245], [0.007, 6.016, 5.667], [-0.009, 10.012, 5.654], [-4.0, 5.98, 5.664], [-3.996, 10.014, 5.65], [-0.008, 1.991, 5.664], [-2.002, 10.067, 7.075], [-6.01, 5.883, 7.088], [-1.997, 5.926, 7.098], [2.021, 6.042, 7.063], [-2.022, 2.1, 7.078], [-5.934, 7.987, 8.396], [-2.072, 8.009, 8.488], [-5.954, 3.936, 8.562], [-1.98, 4.001, 8.551], [1.944, 8.087, 8.544], [0.117, 3.903, 9.765], [-7.967, 4.052, 9.858], [-4.078, 8.129, 9.926], [-0.099, 7.59, 9.724], [0.77, 2.009, 11.323], [-4.663, 10.187, 11.327], [-0.083, 5.759, 11.369], [-3.68, 6.422, 11.655], [-1.47, 9.668, 11.907], [-2.389, 2.739, 11.931], [1.569, 5.831, 13.691], [-5.508, 6.725, 13.736], [-1.514, 4.814, 13.746], [-3.42, 10.728, 13.79], [-4.457, 3.723, 13.807], [-0.501, 1.817, 13.809], [-2.468, 7.798, 13.833], [0.52, 8.857, 13.836], [0.517, 3.814, 14.565], [2.538, 7.798, 14.575], [-6.474, 4.756, 14.594], [-4.485, 8.764, 14.587], [-0.465, 6.807, 14.599], [-3.486, 5.769, 14.651], [-2.476, 2.803, 14.711], [-1.467, 9.788, 14.73], [-5.986, 8.292, 15.469], [1.039, 7.283, 15.496], [-4.982, 5.276, 15.511], [-7.975, 4.277, 15.508], [-0.979, 3.312, 15.524], [-1.977, 6.283, 15.533], [-2.977, 9.286, 15.556], [-3.973, 2.294, 15.582], [-4.973, 10.289, 16.422], [0.028, 5.296, 16.413], [-6.985, 6.291, 16.419], [-3.985, 7.286, 16.432], [-0.969, 8.283, 16.459], [-1.972, 1.285, 16.455], [-5.976, 3.291, 16.463], [-2.979, 4.294, 16.463], [-1.974, 6.288, 17.352], [-0.968, 3.295, 17.352], [-5.983, 8.29, 17.326], [-4.987, 5.292, 17.349], [-3.975, 2.287, 17.382], [1.034, 7.283, 17.339], [-7.979, 4.285, 17.344], [-2.984, 9.286, 17.365], [-3.481, 5.795, 18.261], [-2.471, 2.787, 18.268], [0.528, 3.791, 18.244], [-6.482, 4.796, 18.257], [-1.477, 9.79, 18.271], [-0.469, 6.782, 18.256], [2.531, 7.783, 18.252], [-4.482, 8.791, 18.252], [-4.478, 3.795, 19.162], [0.53, 8.786, 19.16], [-0.47, 1.788, 19.154], [-3.477, 10.796, 19.157], [-2.475, 7.789, 19.16], [-1.472, 4.791, 19.154], [1.529, 5.788, 19.148], [-5.479, 6.794, 19.153], [-3.478, 5.791, 20.057], [-2.474, 2.787, 20.06], [0.528, 3.787, 20.053], [-6.48, 4.792, 20.058], [-1.476, 9.792, 20.061], [-0.472, 6.786, 20.054], [2.53, 7.788, 20.054], [-4.478, 8.79, 20.055], [-4.98, 5.292, 20.96], [-3.977, 2.287, 20.957], [-0.972, 3.288, 20.957], [-7.978, 4.291, 20.959], [-2.977, 9.292, 20.957], [-1.974, 6.288, 20.957], [1.03, 7.287, 20.954], [-5.976, 8.29, 20.957], [-5.981, 3.294, 21.858], [-0.973, 8.289, 21.851], [-1.97, 1.288, 21.852], [-4.973, 10.295, 21.854], [-3.976, 7.289, 21.855], [-2.978, 4.292, 21.854], [0.03, 5.289, 21.851], [-6.976, 6.292, 21.861], [-4.982, 5.292, 22.764], [-3.979, 2.292, 22.75], [-0.97, 3.289, 22.757], [-7.977, 4.293, 22.764], [-2.98, 9.291, 22.756], [-1.975, 6.287, 22.754], [1.03, 7.288, 22.751], [-5.975, 8.286, 22.76], [-6.479, 4.789, 23.685], [-1.479, 9.789, 23.652], [-2.468, 2.792, 23.647], [2.535, 7.794, 23.661], [-4.478, 8.786, 23.661], [-3.48, 5.789, 23.664], [-0.472, 6.791, 23.657], [0.531, 3.791, 23.668]]}, "structure_relaxed_in_r2scan": {"lattice_angstrom": [[4.002, 8.005, 0.0], [-8.005, 4.002, 0.0], [1.006, 2.79, 41.084]], "species": ["Nb", "Nb", "Nb", "Nb", "Nb", "Nb", "Nb", "Nb", "B", "B", "B", "B", "B", "B", "B", "B", "B", "B", "B", "B", "B", "B", "B", "B", "Nb", "Nb", "Nb", "Nb", "Nb", "Nb", "Nb", "Nb", "Te", "Te", "Te", "Te", "Te", "Te", "Be", "Be", "Be", "Be", "Te", "Te", "Te", "Te", "Te", "Be", "Be", "Be", "Be", "Be", "Te", "Te", "Te", "Te", "Te", "Be", "Be", "Be", "Be", "Be", "Te", "Te", "Te", "Te", "Te", "Be", "Be", "Be", "Be", "Be", "Te", "Te", "Te", "Te", "Te", "Be", "Be", "Be", "Be", "Be", "Te", "Te", "Te", "Te", "Te", "Be", "Be", "Be", "Be", "Be", "Te", "Te", "Te", "Te", "Te", "Be", "Be", "Be", "Be", "Be", "Te", "Te", "Te", "Te", "Te", "Be", "Be", "Be", "Be", "Te", "Te", "Te", "Te", "Te", "Te", "Nb", "Nb", "Nb", "Nb", "Nb", "Nb", "Nb", "Nb", "B", "B", "B", "B", "B", "B", "B", "B", "B", "B", "B", "B", "B", "B", "B", "B", "Nb", "Nb", "Nb", "Nb", "Nb", "Nb", "Nb", "Nb", "B", "B", "B", "B", "B", "B", "B", "B", "B", "B", "B", "B", "B", "B", "B", "B", "Nb", "Nb", "Nb", "Nb", "Nb", "Nb", "Nb", "Nb", "B", "B", "B", "B", "B", "B", "B", "B", "B", "B", "B", "B", "B", "B", "B", "B", "Nb", "Nb", "Nb", "Nb", "Nb", "Nb", "Nb", "Nb", "B", "B", "B", "B", "B", "B", "B", "B", "B", "B", "B", "B", "B", "B", "B", "B"], "cartesian_positions_angstrom": [[-0.485, 6.02, -16.504], [-3.479, 5.012, -16.458], [0.518, 3.014, -16.478], [-2.48, 2.017, -16.464], [-1.495, 9.015, -16.463], [-4.482, 8.021, -16.475], [2.525, 7.019, -16.446], [-6.489, 4.008, -16.432], [0.52, 8.008, -15.551], [-2.482, 7.009, -15.551], [-5.478, 6.006, -15.516], [1.52, 5.026, -15.553], [-4.477, 3.0, -15.524], [-1.485, 4.036, -15.532], [-0.485, 1.027, -15.51], [-3.491, 10.01, -15.466], [-1.001, 7.513, -14.716], [-3.97, 6.513, -14.673], [0.019, 4.532, -14.722], [-2.943, 3.51, -14.587], [-6.956, 5.507, -14.59], [-5.001, 9.526, -14.589], [2.012, 8.527, -14.58], [-2.001, 10.514, -14.569], [0.973, 6.518, -13.84], [0.01, 9.511, -13.829], [-0.924, 2.531, -13.806], [-5.97, 7.527, -13.84], [-1.96, 5.549, -13.769], [-4.923, 4.462, -13.776], [-3.028, 8.472, -13.739], [-4.007, 11.566, -13.727], [-0.867, 7.615, -11.933], [-4.412, 6.328, -11.722], [0.12, 4.493, -11.918], [-0.256, 1.366, -11.272], [-4.104, 2.731, -11.277], [-3.88, 9.944, -11.322], [-6.168, 5.95, -9.936], [2.316, 5.938, -9.696], [-2.122, 2.012, -9.799], [-1.97, 10.12, -9.759], [1.86, 7.952, -8.484], [-1.992, 4.05, -8.55], [-2.043, 8.029, -8.536], [-6.056, 7.943, -8.494], [-6.032, 4.083, -8.408], [3.942, 8.025, -7.043], [-0.145, 7.991, -7.046], [-3.928, 4.001, -7.076], [-0.098, 3.996, -7.072], [-3.963, 8.013, -7.086], [-0.005, 10.006, -5.657], [-3.991, 6.011, -5.664], [-4.028, 10.01, -5.666], [-0.018, 2.009, -5.649], [-0.022, 5.991, -5.653], [2.001, 6.004, -4.245], [-2.001, 2.001, -4.245], [-2.001, 6.004, -4.245], [-2.001, 10.006, -4.245], [-6.004, 6.004, -4.245], [2.001, 8.005, -2.83], [-2.001, 4.002, -2.83], [-2.001, 8.005, -2.83], [-6.004, 4.002, -2.83], [-6.004, 8.005, -2.83], [-4.002, 8.005, -1.415], [0.0, 0.0, -1.415], [0.0, 4.002, -1.415], [0.0, 8.005, -1.415], [-4.002, 4.002, -1.415], [-4.002, 10.006, 0.0], [0.0, 2.001, 0.0], [0.0, 6.004, 0.0], [0.0, 10.006, 0.0], [-4.002, 6.004, 0.0], [-2.001, 6.004, 1.415], [-2.001, 10.006, 1.415], [-6.004, 6.004, 1.415], [2.001, 6.004, 1.415], [-2.001, 2.001, 1.415], [-2.001, 8.005, 2.83], [-6.004, 4.002, 2.83], [-6.004, 8.005, 2.83], [2.001, 8.005, 2.83], [-2.001, 4.002, 2.83], [0.0, 4.002, 4.245], [0.0, 8.005, 4.245], [-4.002, 4.002, 4.245], [-4.002, 8.005, 4.245], [4.002, 8.005, 4.245], [0.008, 6.013, 5.665], [-0.008, 10.012, 5.646], [-3.989, 5.977, 5.661], [-3.994, 10.008, 5.65], [-0.0, 1.991, 5.657], [-1.998, 10.049, 7.065], [-5.999, 5.882, 7.07], [-1.989, 5.912, 7.087], [2.024, 6.017, 7.048], [-2.019, 2.092, 7.048], [-5.913, 7.968, 8.405], [-2.046, 7.992, 8.495], [-5.943, 3.931, 8.535], [-1.971, 3.984, 8.536], [1.948, 8.084, 8.49], [0.123, 3.867, 9.757], [-7.98, 4.023, 9.791], [-4.037, 8.093, 9.926], [-0.058, 7.565, 9.703], [0.733, 1.971, 11.254], [-4.622, 10.157, 11.251], [-0.044, 5.742, 11.329], [-3.659, 6.243, 11.734], [-1.513, 9.721, 11.925], [-2.362, 2.699, 11.922], [1.572, 5.828, 13.733], [-5.536, 6.768, 13.782], [-1.547, 4.867, 13.7], [-3.472, 10.758, 13.806], [-4.444, 3.801, 13.749], [-0.482, 1.808, 13.815], [-2.474, 7.797, 13.842], [0.522, 8.857, 13.832], [0.502, 3.832, 14.556], [2.531, 7.815, 14.573], [-6.485, 4.771, 14.58], [-4.491, 8.781, 14.584], [-0.476, 6.829, 14.587], [-3.488, 5.797, 14.675], [-2.484, 2.829, 14.698], [-1.466, 9.815, 14.721], [-5.995, 8.315, 15.475], [1.033, 7.292, 15.484], [-4.995, 5.306, 15.494], [-7.979, 4.292, 15.506], [-0.985, 3.327, 15.487], [-1.975, 6.302, 15.53], [-2.98, 9.314, 15.533], [-3.974, 2.312, 15.546], [-4.978, 10.304, 16.446], [0.021, 5.312, 16.434], [-6.988, 6.305, 16.434], [-3.981, 7.309, 16.467], [-0.967, 8.301, 16.479], [-1.987, 1.296, 16.475], [-5.97, 3.321, 16.479], [-2.99, 4.305, 16.484], [-1.974, 6.307, 17.358], [-0.972, 3.313, 17.348], [-5.988, 8.309, 17.341], [-4.99, 5.314, 17.357], [-3.976, 2.3, 17.371], [1.029, 7.299, 17.35], [-7.984, 4.306, 17.352], [-2.984, 9.305, 17.36], [-3.483, 5.811, 18.271], [-2.475, 2.8, 18.272], [0.522, 3.804, 18.251], [-6.484, 4.815, 18.268], [-1.476, 9.806, 18.273], [-0.473, 6.799, 18.268], [2.527, 7.802, 18.262], [-4.485, 8.813, 18.264], [-4.481, 3.81, 19.174], [0.526, 8.804, 19.182], [-0.474, 1.802, 19.176], [-3.48, 10.809, 19.172], [-2.481, 7.806, 19.18], [-1.477, 4.804, 19.173], [1.523, 5.801, 19.178], [-5.482, 6.813, 19.182], [-3.478, 5.805, 20.077], [-2.479, 2.804, 20.075], [0.522, 3.805, 20.073], [-6.482, 4.807, 20.078], [-1.478, 9.809, 20.076], [-0.48, 6.803, 20.074], [2.529, 7.802, 20.074], [-4.478, 8.809, 20.073], [-4.981, 5.305, 21.004], [-3.979, 2.303, 20.995], [-0.975, 3.306, 20.999], [-7.978, 4.304, 20.995], [-2.978, 9.304, 20.996], [-1.98, 6.304, 20.999], [1.024, 7.306, 20.992], [-5.983, 8.307, 21.0], [-5.983, 3.305, 21.893], [-0.976, 8.302, 21.897], [-1.979, 1.307, 21.893], [-4.977, 10.303, 21.902], [-3.982, 7.303, 21.896], [-2.982, 4.304, 21.903], [0.029, 5.306, 21.891], [-6.98, 6.307, 21.905], [-4.985, 5.306, 22.816], [-3.981, 2.307, 22.796], [-0.974, 3.305, 22.811], [-7.979, 4.312, 22.808], [-2.978, 9.303, 22.809], [-1.981, 6.303, 22.806], [1.028, 7.301, 22.799], [-5.977, 8.3, 22.814], [-6.483, 4.806, 23.736], [-1.484, 9.806, 23.707], [-2.472, 2.806, 23.714], [2.532, 7.81, 23.709], [-4.481, 8.798, 23.724], [-3.481, 5.807, 23.73], [-0.481, 6.802, 23.712], [0.528, 3.802, 23.731]]}}, {"contact_face": "(0001)", "contact_strains_percent": [1.5, -5.3], "area_angstrom2": 96.1, "formula": "B96Be48Nb53Te54", "electron_barrier_eV": 1.47, "hole_barrier_eV": 0.94, "interface_energy_J_per_m2": 1.67, "rough_electron_barriers_at_the_semiconductors_upper_and_lower_faces_from_the_field_in_its_middle_eV": [1.15, 1.79], "k_mesh": [4, 4, 1], "largest_force_eV_per_angstrom": 0.028, "relaxation_settled": true, "thickest_mixed_layer_angstrom": 0.0, "contact_atoms": 149, "contact_atoms_over_3.6_angstrom_from_the_semiconductors": 124, "structure_from_the_learned_potential": {"lattice_angstrom": [[4.002, 8.005, 0.0], [-8.005, 8.005, 0.0], [-2.315, 7.413, 40.091]], "species": ["B", "B", "B", "B", "B", "B", "B", "B", "B", "B", "B", "B", "B", "B", "B", "B", "B", "B", "B", "B", "B", "B", "B", "B", "Nb", "Nb", "Nb", "Nb", "Nb", "Nb", "Nb", "Nb", "Nb", "Nb", "Te", "Be", "Be", "Te", "Te", "Te", "Te", "Te", "Be", "Be", "Be", "Be", "Te", "Te", "Te", "Te", "Te", "Te", "Be", "Be", "Be", "Be", "Be", "Be", "Te", "Te", "Te", "Te", "Te", "Te", "Be", "Be", "Be", "Be", "Be", "Be", "Te", "Te", "Te", "Te", "Te", "Te", "Be", "Be", "Be", "Be", "Be", "Be", "Te", "Te", "Te", "Te", "Te", "Te", "Be", "Be", "Be", "Be", "Be", "Be", "Te", "Te", "Te", "Te", "Te", "Te", "Be", "Be", "Be", "Be", "Be", "Be", "Te", "Te", "Te", "Te", "Te", "Te", "Be", "Be", "Be", "Be", "Be", "Be", "Te", "Te", "Te", "Te", "Te", "Te", "Be", "Be", "Be", "Be", "Be", "Be", "Te", "Te", "Te", "Te", "Te", "Te", "Nb", "Nb", "Nb", "Nb", "Nb", "Nb", "Nb", "B", "B", "B", "B", "B", "B", "B", "B", "B", "B", "B", "B", "B", "B", "B", "B", "B", "B", "B", "B", "B", "B", "B", "B", "Nb", "Nb", "Nb", "Nb", "Nb", "Nb", "Nb", "Nb", "Nb", "Nb", "Nb", "Nb", "B", "B", "B", "B", "B", "B", "B", "B", "B", "B", "B", "B", "B", "B", "B", "B", "B", "B", "B", "B", "B", "B", "B", "B", "Nb", "Nb", "Nb", "Nb", "Nb", "Nb", "Nb", "Nb", "Nb", "Nb", "Nb", "Nb", "B", "B", "B", "B", "B", "B", "B", "B", "B", "B", "B", "B", "B", "B", "B", "B", "B", "B", "B", "B", "B", "B", "B", "B", "Nb", "Nb", "Nb", "Nb", "Nb", "Nb", "Nb", "Nb", "Nb", "Nb", "Nb", "Nb"], "cartesian_positions_angstrom": [[-2.828, 11.949, -15.013], [-2.443, 4.825, -15.005], [-5.824, 11.961, -14.986], [-0.85, 3.932, -14.985], [-4.373, 12.859, -14.976], [-4.089, 7.498, -14.986], [0.606, 4.836, -14.971], [-5.494, 6.618, -14.989], [0.261, 10.159, -14.958], [0.145, 11.936, -14.978], [-1.103, 7.488, -14.958], [-4.475, 14.621, -14.95], [0.488, 6.598, -14.953], [-2.743, 10.16, -14.943], [-2.585, 6.585, -14.965], [-0.74, 2.162, -14.931], [-5.729, 10.159, -14.93], [-1.331, 12.871, -14.954], [1.954, 7.5, -14.916], [-7.166, 9.28, -14.913], [1.824, 9.268, -14.904], [-1.216, 9.266, -14.902], [-4.234, 9.245, -14.895], [-6.99, 7.533, -14.891], [-1.036, 5.691, -13.46], [-2.867, 13.667, -13.439], [0.732, 3.112, -13.42], [-4.275, 11.096, -13.393], [-1.286, 11.118, -13.386], [-2.346, 3.101, -13.36], [-2.744, 8.316, -13.358], [0.34, 8.356, -13.351], [3.44, 8.359, -13.325], [2.053, 5.72, -13.325], [-3.432, 5.844, -11.859], [-2.925, 12.078, -11.278], [-5.512, 12.283, -11.198], [0.294, 6.452, -11.186], [0.043, 10.041, -11.137], [-4.117, 14.464, -11.127], [-0.057, 2.018, -11.06], [-4.005, 9.592, -11.067], [-1.951, 5.974, -9.935], [-2.002, 9.874, -9.663], [2.003, 9.996, -9.553], [-6.057, 9.73, -9.554], [-5.949, 11.96, -8.674], [-2.064, 12.032, -8.712], [-1.981, 4.078, -8.446], [-1.978, 7.88, -8.401], [2.013, 7.96, -8.39], [-6.02, 7.738, -8.403], [-3.99, 11.995, -7.17], [0.044, 4.021, -7.094], [-0.038, 12.05, -7.125], [-4.062, 7.986, -7.032], [0.062, 8.009, -7.018], [0.012, -0.005, -7.021], [0.022, 2.028, -5.664], [0.022, 5.992, -5.648], [-0.025, 10.046, -5.684], [-4.014, 5.983, -5.646], [-3.997, 10.018, -5.688], [-4.01, 13.964, -5.661], [-2.001, 14.008, -4.245], [-6.004, 10.006, -4.245], [2.001, 6.004, -4.245], [-2.001, 2.001, -4.245], [-2.001, 6.004, -4.245], [-2.001, 10.006, -4.245], [-6.004, 8.005, -2.83], [-6.004, 12.007, -2.83], [2.001, 8.005, -2.83], [-2.001, 4.002, -2.83], [-2.001, 8.005, -2.83], [-2.001, 12.007, -2.83], [-4.002, 4.002, -1.415], [-4.002, 8.005, -1.415], [-4.002, 12.007, -1.415], [0.0, 0.0, -1.415], [0.0, 4.002, -1.415], [0.0, 8.005, -1.415], [-4.002, 6.004, 0.0], [-4.002, 10.006, 0.0], [-4.002, 14.008, 0.0], [0.0, 2.001, 0.0], [0.0, 6.004, 0.0], [0.0, 10.006, 0.0], [-2.001, 2.001, 1.415], [-2.001, 6.004, 1.415], [-2.001, 10.006, 1.415], [-6.004, 6.004, 1.415], [-6.004, 10.006, 1.415], [2.001, 6.004, 1.415], [-2.001, 4.002, 2.83], [-2.001, 8.005, 2.83], [-2.001, 12.007, 2.83], [-6.004, 8.005, 2.83], [-6.004, 12.007, 2.83], [2.001, 8.005, 2.83], [0.0, 0.0, 4.245], [0.0, 4.002, 4.245], [0.0, 8.005, 4.245], [-4.002, 4.002, 4.245], [-4.002, 8.005, 4.245], [-4.002, 12.007, 4.245], [0.025, 2.003, 5.671], [0.012, 5.996, 5.666], [-0.005, 10.009, 5.665], [-4.034, 6.004, 5.67], [-4.009, 10.006, 5.668], [-4.004, 14.006, 5.668], [-2.012, 6.01, 7.022], [-1.991, 2.005, 7.036], [-2.014, 10.024, 7.065], [2.016, 5.967, 7.084], [-6.037, 6.056, 7.105], [-5.985, 9.975, 7.109], [2.042, 8.005, 8.442], [-2.039, 7.995, 8.44], [-2.0, 4.019, 8.449], [-2.038, 12.043, 8.51], [-5.984, 11.957, 8.56], [-6.009, 8.018, 8.602], [0.001, 8.016, 9.694], [-4.001, 4.056, 9.817], [-0.044, 3.973, 9.894], [-3.984, 11.926, 9.982], [3.921, 8.049, 9.99], [-3.928, 7.982, 9.992], [-0.083, 10.0, 11.064], [0.138, 6.057, 11.153], [-3.868, 14.047, 11.457], [-3.936, 5.962, 11.487], [-0.158, 2.056, 11.552], [-4.045, 9.911, 11.546], [1.433, 10.443, 13.334], [-5.913, 7.705, 13.318], [1.767, 5.187, 13.325], [-1.301, 5.148, 13.337], [-1.645, 10.419, 13.344], [3.064, 7.832, 13.363], [-2.937, 7.83, 13.375], [-6.017, 9.592, 14.797], [-5.854, 5.969, 14.805], [-6.149, 11.339, 14.81], [-4.689, 12.233, 14.822], [-3.185, 11.365, 14.844], [-1.348, 6.927, 14.848], [-1.72, 12.242, 14.847], [0.314, 4.21, 14.84], [-0.182, 11.381, 14.855], [1.478, 8.68, 14.857], [-7.474, 8.714, 14.858], [0.179, 6.02, 14.863], [-0.046, 9.579, 14.875], [1.611, 6.924, 14.868], [-2.854, 5.995, 14.878], [-4.506, 8.7, 14.874], [-3.369, 14.893, 14.875], [-4.395, 6.876, 14.88], [-2.733, 4.237, 14.886], [-1.142, 3.352, 14.888], [-1.476, 8.681, 14.893], [-1.01, 1.602, 14.894], [-4.81, 14.001, 14.89], [-3.07, 9.601, 14.919], [-4.616, 10.473, 16.577], [-2.935, 7.794, 16.578], [-1.266, 5.132, 16.566], [0.419, 2.461, 16.585], [-5.939, 7.796, 16.561], [-4.283, 5.128, 16.59], [1.4, 10.466, 16.572], [3.068, 7.801, 16.573], [-3.265, 13.124, 16.58], [-1.607, 10.475, 16.58], [0.068, 7.796, 16.594], [1.74, 5.119, 16.559], [-3.047, 9.577, 18.284], [-1.376, 6.908, 18.29], [0.294, 4.244, 18.287], [-6.045, 9.577, 18.284], [-4.378, 6.91, 18.285], [-2.709, 4.243, 18.283], [-1.041, 1.574, 18.284], [-3.378, 14.914, 18.282], [-1.712, 12.246, 18.291], [-0.041, 9.578, 18.288], [1.629, 6.909, 18.287], [-4.712, 12.247, 18.287], [-3.166, 11.353, 18.286], [-1.496, 8.682, 18.288], [0.175, 6.014, 18.288], [-6.163, 11.355, 18.289], [-4.498, 8.684, 18.281], [-2.828, 6.016, 18.286], [-1.159, 3.349, 18.283], [-7.499, 8.683, 18.284], [-5.833, 6.016, 18.285], [-0.16, 11.352, 18.29], [1.51, 8.684, 18.29], [-4.831, 14.02, 18.285], [-4.602, 10.462, 19.996], [-2.938, 7.798, 19.997], [-1.27, 5.13, 20.003], [0.402, 2.459, 19.996], [-5.935, 7.797, 19.993], [-4.271, 5.132, 19.997], [1.401, 10.468, 19.997], [3.072, 7.799, 20.002], [-3.267, 13.134, 19.998], [-1.603, 10.466, 19.995], [0.065, 7.8, 20.006], [1.736, 5.129, 20.012], [-3.042, 9.575, 21.728], [-1.383, 6.915, 21.723], [0.288, 4.235, 21.713], [-6.039, 9.569, 21.723], [-4.376, 6.914, 21.733], [-2.713, 4.242, 21.719], [-1.039, 1.573, 21.717], [-3.369, 14.917, 21.729], [-1.708, 12.248, 21.726], [-0.045, 9.585, 21.721], [1.629, 6.917, 21.717], [-4.704, 12.239, 21.719], [-3.16, 11.347, 21.726], [-1.502, 8.688, 21.728], [0.169, 6.02, 21.713], [-6.162, 11.341, 21.718], [-4.495, 8.677, 21.732], [-2.832, 6.019, 21.725], [-1.164, 3.347, 21.719], [-7.493, 8.681, 21.724], [-5.828, 6.018, 21.727], [-0.165, 11.354, 21.725], [1.508, 8.691, 21.719], [-4.82, 14.023, 21.717], [-4.609, 10.452, 23.456], [-2.929, 7.799, 23.48], [-1.258, 5.14, 23.431], [0.403, 2.452, 23.442], [-5.936, 7.793, 23.487], [-4.261, 5.14, 23.456], [1.402, 10.462, 23.445], [3.061, 7.801, 23.444], [-3.271, 13.132, 23.449], [-1.6, 10.464, 23.465], [0.066, 7.804, 23.414], [1.73, 5.131, 23.385]]}, "structure_relaxed_in_r2scan": {"lattice_angstrom": [[4.002, 8.005, 0.0], [-8.005, 8.005, 0.0], [-2.295, 7.424, 40.034]], "species": ["B", "B", "B", "B", "B", "B", "B", "B", "B", "B", "B", "B", "B", "B", "B", "B", "B", "B", "B", "B", "B", "B", "B", "B", "Nb", "Nb", "Nb", "Nb", "Nb", "Nb", "Nb", "Nb", "Nb", "Nb", "Te", "Be", "Be", "Te", "Te", "Te", "Te", "Te", "Be", "Be", "Be", "Be", "Te", "Te", "Te", "Te", "Te", "Te", "Be", "Be", "Be", "Be", "Be", "Be", "Te", "Te", "Te", "Te", "Te", "Te", "Be", "Be", "Be", "Be", "Be", "Be", "Te", "Te", "Te", "Te", "Te", "Te", "Be", "Be", "Be", "Be", "Be", "Be", "Te", "Te", "Te", "Te", "Te", "Te", "Be", "Be", "Be", "Be", "Be", "Be", "Te", "Te", "Te", "Te", "Te", "Te", "Be", "Be", "Be", "Be", "Be", "Be", "Te", "Te", "Te", "Te", "Te", "Te", "Be", "Be", "Be", "Be", "Be", "Be", "Te", "Te", "Te", "Te", "Te", "Te", "Be", "Be", "Be", "Be", "Be", "Be", "Te", "Te", "Te", "Te", "Te", "Te", "Nb", "Nb", "Nb", "Nb", "Nb", "Nb", "Nb", "B", "B", "B", "B", "B", "B", "B", "B", "B", "B", "B", "B", "B", "B", "B", "B", "B", "B", "B", "B", "B", "B", "B", "B", "Nb", "Nb", "Nb", "Nb", "Nb", "Nb", "Nb", "Nb", "Nb", "Nb", "Nb", "Nb", "B", "B", "B", "B", "B", "B", "B", "B", "B", "B", "B", "B", "B", "B", "B", "B", "B", "B", "B", "B", "B", "B", "B", "B", "Nb", "Nb", "Nb", "Nb", "Nb", "Nb", "Nb", "Nb", "Nb", "Nb", "Nb", "Nb", "B", "B", "B", "B", "B", "B", "B", "B", "B", "B", "B", "B", "B", "B", "B", "B", "B", "B", "B", "B", "B", "B", "B", "B", "Nb", "Nb", "Nb", "Nb", "Nb", "Nb", "Nb", "Nb", "Nb", "Nb", "Nb", "Nb"], "cartesian_positions_angstrom": [[-2.852, 11.942, -15.029], [-2.453, 4.816, -15.038], [-5.857, 11.962, -15.013], [-0.872, 3.926, -15.008], [-4.404, 12.854, -14.996], [-4.106, 7.491, -15.014], [0.584, 4.837, -15.0], [-5.51, 6.615, -15.023], [0.249, 10.148, -14.997], [0.132, 11.932, -14.996], [-1.117, 7.484, -14.979], [-4.496, 14.615, -14.985], [0.466, 6.603, -15.006], [-2.764, 10.163, -14.986], [-2.595, 6.583, -15.006], [-0.766, 2.158, -14.984], [-5.755, 10.155, -14.96], [-1.358, 12.856, -14.98], [1.923, 7.496, -14.95], [-7.188, 9.274, -14.944], [1.801, 9.256, -14.931], [-1.223, 9.262, -14.934], [-4.247, 9.255, -14.941], [-7.026, 7.535, -14.927], [-1.051, 5.704, -13.508], [-2.876, 13.696, -13.496], [0.694, 3.083, -13.471], [-4.314, 11.073, -13.453], [-1.289, 11.114, -13.435], [-2.381, 3.104, -13.37], [-2.785, 8.316, -13.4], [0.31, 8.356, -13.362], [3.442, 8.354, -13.371], [2.014, 5.753, -13.336], [-3.404, 5.817, -11.862], [-2.68, 12.112, -11.324], [-6.075, 12.337, -11.203], [0.26, 6.397, -11.169], [0.011, 10.055, -11.134], [-4.145, 14.376, -11.179], [0.021, 1.962, -11.053], [-3.99, 9.665, -11.078], [-1.967, 5.982, -9.915], [-2.001, 9.881, -9.662], [2.028, 10.022, -9.638], [-6.001, 9.722, -9.578], [-5.989, 11.946, -8.64], [-2.035, 12.031, -8.668], [-1.982, 4.069, -8.443], [-1.993, 7.89, -8.394], [2.014, 7.998, -8.404], [-6.007, 7.749, -8.385], [-3.987, 12.005, -7.173], [0.043, 4.007, -7.086], [-0.035, 12.041, -7.113], [-4.06, 7.983, -7.017], [0.056, 8.012, -7.027], [0.013, 0.006, -7.029], [0.016, 2.022, -5.645], [0.024, 5.995, -5.646], [-0.02, 10.039, -5.667], [-4.009, 5.985, -5.63], [-3.998, 10.026, -5.678], [-4.013, 13.976, -5.662], [-2.001, 14.008, -4.245], [-6.004, 10.006, -4.245], [2.001, 6.004, -4.245], [-2.001, 2.001, -4.245], [-2.001, 6.004, -4.245], [-2.001, 10.006, -4.245], [-6.004, 8.005, -2.83], [-6.004, 12.007, -2.83], [2.001, 8.005, -2.83], [-2.001, 4.002, -2.83], [-2.001, 8.005, -2.83], [-2.001, 12.007, -2.83], [-4.002, 4.002, -1.415], [-4.002, 8.005, -1.415], [-4.002, 12.007, -1.415], [0.0, 0.0, -1.415], [0.0, 4.002, -1.415], [0.0, 8.005, -1.415], [-4.002, 6.004, 0.0], [-4.002, 10.006, 0.0], [-4.002, 14.008, 0.0], [0.0, 2.001, 0.0], [0.0, 6.004, 0.0], [0.0, 10.006, 0.0], [-2.001, 2.001, 1.415], [-2.001, 6.004, 1.415], [-2.001, 10.006, 1.415], [-6.004, 6.004, 1.415], [-6.004, 10.006, 1.415], [2.001, 6.004, 1.415], [-2.001, 4.002, 2.83], [-2.001, 8.005, 2.83], [-2.001, 12.007, 2.83], [-6.004, 8.005, 2.83], [-6.004, 12.007, 2.83], [2.001, 8.005, 2.83], [0.0, 0.0, 4.245], [0.0, 4.002, 4.245], [0.0, 8.005, 4.245], [-4.002, 4.002, 4.245], [-4.002, 8.005, 4.245], [-4.002, 12.007, 4.245], [0.021, 2.003, 5.668], [0.012, 5.994, 5.662], [-0.004, 10.01, 5.659], [-4.028, 6.003, 5.669], [-4.004, 10.005, 5.668], [-4.004, 14.005, 5.668], [-2.005, 6.0, 7.031], [-1.994, 2.002, 7.041], [-2.005, 10.018, 7.069], [2.013, 5.965, 7.086], [-6.032, 6.044, 7.109], [-5.985, 9.97, 7.109], [2.03, 8.0, 8.438], [-2.023, 7.99, 8.436], [-1.999, 4.008, 8.458], [-2.033, 12.035, 8.512], [-5.974, 11.951, 8.555], [-6.011, 8.013, 8.589], [0.004, 7.998, 9.732], [-3.999, 4.056, 9.833], [-0.029, 3.94, 9.884], [-3.978, 11.927, 10.0], [3.914, 8.024, 9.983], [-3.923, 7.996, 9.968], [-0.081, 9.999, 11.083], [0.142, 6.02, 11.154], [-3.878, 14.035, 11.441], [-3.948, 6.003, 11.449], [-0.141, 2.007, 11.53], [-4.036, 9.9, 11.522], [1.435, 10.451, 13.392], [-5.911, 7.745, 13.381], [1.768, 5.19, 13.379], [-1.296, 5.162, 13.379], [-1.642, 10.442, 13.397], [3.083, 7.824, 13.4], [-2.944, 7.826, 13.407], [-6.015, 9.615, 14.774], [-5.851, 5.975, 14.792], [-6.145, 11.348, 14.813], [-4.686, 12.235, 14.835], [-3.185, 11.384, 14.846], [-1.361, 6.931, 14.863], [-1.722, 12.261, 14.836], [0.309, 4.231, 14.852], [-0.174, 11.387, 14.865], [1.492, 8.691, 14.852], [-7.472, 8.73, 14.862], [0.177, 6.044, 14.863], [-0.046, 9.574, 14.868], [1.607, 6.94, 14.86], [-2.853, 6.002, 14.9], [-4.499, 8.72, 14.87], [-3.368, 14.896, 14.874], [-4.39, 6.88, 14.886], [-2.74, 4.247, 14.88], [-1.131, 3.364, 14.889], [-1.474, 8.685, 14.879], [-1.007, 1.613, 14.911], [-4.805, 14.006, 14.903], [-3.069, 9.616, 14.92], [-4.607, 10.462, 16.589], [-2.933, 7.804, 16.603], [-1.266, 5.154, 16.58], [0.401, 2.477, 16.591], [-5.938, 7.808, 16.553], [-4.259, 5.126, 16.594], [1.401, 10.468, 16.591], [3.068, 7.809, 16.597], [-3.273, 13.152, 16.603], [-1.611, 10.497, 16.562], [0.069, 7.806, 16.544], [1.747, 5.115, 16.548], [-3.042, 9.584, 18.257], [-1.375, 6.919, 18.259], [0.293, 4.261, 18.254], [-6.045, 9.584, 18.263], [-4.383, 6.925, 18.262], [-2.706, 4.25, 18.252], [-1.043, 1.586, 18.26], [-3.379, 14.931, 18.257], [-1.708, 12.253, 18.256], [-0.044, 9.59, 18.254], [1.629, 6.918, 18.262], [-4.716, 12.261, 18.255], [-3.159, 11.355, 18.254], [-1.493, 8.694, 18.267], [0.179, 6.022, 18.257], [-6.164, 11.365, 18.255], [-4.494, 8.683, 18.258], [-2.823, 6.022, 18.264], [-1.155, 3.358, 18.249], [-7.493, 8.685, 18.256], [-5.828, 6.028, 18.261], [-0.155, 11.353, 18.264], [1.51, 8.69, 18.259], [-4.834, 14.033, 18.253], [-4.594, 10.464, 19.946], [-2.935, 7.808, 19.975], [-1.27, 5.135, 19.968], [0.396, 2.471, 19.944], [-5.938, 7.806, 19.984], [-4.265, 5.131, 19.964], [1.408, 10.473, 19.953], [3.069, 7.805, 19.986], [-3.275, 13.147, 19.936], [-1.608, 10.479, 19.954], [0.062, 7.812, 19.967], [1.736, 5.137, 19.97], [-3.048, 9.584, 21.655], [-1.381, 6.92, 21.654], [0.289, 4.237, 21.652], [-6.047, 9.582, 21.657], [-4.374, 6.917, 21.658], [-2.707, 4.248, 21.645], [-1.046, 1.58, 21.654], [-3.377, 14.921, 21.671], [-1.712, 12.254, 21.645], [-0.045, 9.59, 21.644], [1.628, 6.916, 21.662], [-4.704, 12.244, 21.653], [-3.157, 11.359, 21.66], [-1.498, 8.696, 21.664], [0.172, 6.026, 21.65], [-6.159, 11.35, 21.642], [-4.493, 8.686, 21.664], [-2.819, 6.022, 21.663], [-1.16, 3.356, 21.657], [-7.497, 8.692, 21.655], [-5.824, 6.02, 21.653], [-0.158, 11.361, 21.66], [1.509, 8.694, 21.661], [-4.819, 14.025, 21.65], [-4.601, 10.45, 23.316], [-2.942, 7.791, 23.368], [-1.252, 5.14, 23.326], [0.398, 2.456, 23.311], [-5.932, 7.792, 23.37], [-4.257, 5.132, 23.308], [1.398, 10.471, 23.325], [3.074, 7.797, 23.353], [-3.272, 13.151, 23.323], [-1.609, 10.472, 23.331], [0.052, 7.822, 23.332], [1.738, 5.122, 23.3]]}}], "notes_on_the_results": {"notes": ["in cells 1, 2 and 3 the two interfaces together are rich in the semiconductor's anions, as the search could choose among a face's endings and add atoms; a real contact with fewer to draw on could have another barrier", "the search could add or remove atoms at the chemical potentials given, as if from a reservoir, and the interface energy includes what that gained; had the two crystals been their only source, with pure elements left over, the same cells would give 2.42 J/m², or less if those elements reacted in turn"]}, "run_times": ["structure search with the learned potential PET-MAD, 8 runs (150 to 264 atoms): 720 to 1,393 s each on 16 vCPUs (AMD EPYC).", "r²SCAN relaxation in our DFT code, 3 runs (199 to 251 atoms): 383 to 1,364 s each on 16 vCPUs (AMD EPYC).", "r²SCAN single point in our DFT code (199 atoms): 1,112 s on 16 vCPUs (Intel Xeon).", "r²SCAN single point in our DFT code, 2 runs (213 to 251 atoms): 152 to 210 s each on 60 vCPUs (Intel Xeon)."]}